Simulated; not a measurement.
{"formula": "La2Rh4Sn3As", "space_group": "P-4m2", "property": "electric field gradients and quadrupole couplings", "method": {"name": "r²SCAN", "program": "dft", "known_error": "In our tests on 74 crystals, 83 quadrupole couplings of various elements lay typically 10% from the measured ones, and within 25% four times in five, though small ones can be far off."}, "notes": ["The gradients are for atoms at rest. Vzz is the tensor's principal value of largest size. A coupling is the size of eQVzz/h, for the isotope's tabulated quadrupole moment Q (Stone, IAEA, INDC(NDS)-0833, 2021). A site's number counts its element's sites in the structure's order.", "Spin–orbit coupling is left out, which can move the gradients at and beside Sn. In our tests it moved some heavy elements' by next to nothing, and Bi's in Bi₂Se₃ by over half."], "caution": "Some of these results are doubtful; see the notes after them.", "values": {"sites": {"La": {"Vzz_1e21_V_per_m2": -2.89, "asymmetry": 0.18, "isotope": "139La", "quadrupole_coupling_size_MHz": 14.4, "highest_NQR_line_MHz": 3.07}, "Rh1": {"Vzz_1e21_V_per_m2": -1.23, "asymmetry": 0.0}, "Rh2": {"Vzz_1e21_V_per_m2": -0.65, "asymmetry": 0.0}, "Rh3": {"Vzz_1e21_V_per_m2": -4.24, "asymmetry": 0.38}, "Sn1": {"Vzz_1e21_V_per_m2": -14.5, "asymmetry": 0.0}, "Sn2": {"Vzz_1e21_V_per_m2": -5.6, "asymmetry": 0.13}, "As": {"Vzz_1e21_V_per_m2": -7.87, "asymmetry": 0.0, "Vzz_axis": "along c", "isotope": "75As", "quadrupole_coupling_size_MHz": 59.2, "highest_NQR_line_MHz": 29.6}}}, "structure": {"cell": {"a": 4.516, "c": 10.373}, "sites": [["La", "2g", 0, 0.5, 0.2587], ["Rh", "1a", 0, 0, 0], ["Rh", "1b", 0.5, 0.5, 0], ["Rh", "2g", 0, 0.5, 0.6165], ["Sn", "1c", 0.5, 0.5, 0.5], ["Sn", "2g", 0, 0.5, 0.8688], ["As", "1d", 0, 0, 0.5]], "relaxed_in": "r²SCAN", "starting_structure": "a calculated one from the Alexandria database"}, "ground_state": {"method": "r²SCAN", "program": "dft", "energy_above_hull_meV_per_atom": 82, "magnetic_order": "none"}, "notes_on_the_results": {"notes": ["By Löwdin's projections, As's p orbital along the axis of Vzz holds 1.27 electrons, and the two across it 1.13 each on average. These counts move charge from anions to cations, so they compare only between sites with like neighbours, and to about 0.03 electron. In our tests an imbalance of under 0.2 electron followed the gradient poorly.", "At La, Rh1, Rh2, Rh3, Sn1 and Sn2, a coarser mesh of k-points may change the gradient by up to a quarter, or by 0.04 × 10²¹ V/m² where it is small."]}, "run_times": {"this_property": ["r²SCAN single point with electric field gradients (10 atoms, 1,960 k-points): 32 s on 16 vCPUs (AMD EPYC).", "r²SCAN single point with electric field gradients (10 atoms, 864 k-points): 50 s on 4 vCPUs (AMD EPYC).", "r²SCAN single point (10 atoms, 432 k-points): 47 s on 4 vCPUs (AMD EPYC).", "Together these used 15 vCPU-minutes."]}}